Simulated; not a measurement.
{"formula": "TiV2Pd8", "space_group": "C2/m", "property": "relaxed structure and formation energy", "method": {"name": "r²SCAN", "program": "dft", "known_error": "On magnetic metals in our tests, it missed measured formation enthalpies by 0.08 eV per atom and volumes by 2% on average. Its competing phases and elements may have used any of our builds. Put on one zero, their energies agreed within 0.13 meV per atom in nine of ten, but about one magnetic run in fifty ended in another state."}, "notes": ["A learned potential took the relaxation's first steps, and DFT finished it. No distortion of lower symmetry was looked for, except any that an order of spins or orbitals brings, so the crystal may be unstable against one.", "The hull is built from a list of measured and predicted phases of these elements, in the same method. Most of those were relaxed by a learned potential and then loosely by DFT, which in a few left the potential's cell as it was.", "In our tests the cohesive energies of 22 transition metals missed by 0.4 eV per atom on average, and a compound carries its elements' errors in proportion.", "The states at the Fermi level are averaged over about 0.1 eV.", "A label such as Pd1 counts that element's sites, in the structure's order.", "The formation energy is relative to ω-Ti (lower in r²SCAN than its usual form), bcc V and fcc Pd (ferromagnetic in r²SCAN, unlike the real metal; the moments lower that metal by about 10 meV per Pd atom).", "Our list of phases has no other structure of this formula, so none was compared.", "A non-collinear magnetic order, of which none was calculated, may be lower.", "r²SCAN can give a metal moments that are too large, or that the real one lacks, and can choose the wrong order."], "structure": {"cell": {"a": 13.945, "b": 3.917, "c": 6.178, "beta": 106.41}, "sites": [["Ti", "2a", 0, 0, 0], ["V", "4i", 0.2765, 0, 0.3554], ["Pd", "4i", 0.0981, 0, 0.4539], ["Pd", "4i", 0.1805, 0, 0.9172], ["Pd", "4i", 0.3595, 0, 0.8087], ["Pd", "4i", 0.4557, 0, 0.2685]], "relaxed_in": "r²SCAN", "before_relaxation": {"source": "a calculated one from the Alexandria database", "space_group": "C2/m", "cell": {"a": 13.988, "b": 3.939, "c": 6.24, "beta": 106.92}, "sites": [["Ti", "2a", 0, 0, 0], ["V", "4i", 0.2771, 0, 0.3538], ["Pd", "4i", 0.1009, 0, 0.4558], ["Pd", "4i", 0.1811, 0, 0.9173], ["Pd", "4i", 0.3572, 0, 0.8038], ["Pd", "4i", 0.4558, 0, 0.2679]]}}, "values": {"formation_energy_eV_per_atom": -0.381, "energy_above_hull_meV_per_atom": 45, "cohesive_energy_eV_per_atom": 4.64, "band_gap_eV": 0.0, "states_at_fermi_level_per_eV_per_atom": 0.76, "unenhanced_sommerfeld_coefficient_mJ_per_K2_per_mol_of_atoms": 1.79, "density_g_per_cm3": 10.27, "volume_Å3_per_atom": 14.71, "magnetic_order": "antiferromagnetic", "kind_of_order_is_decided_in_this_method": true, "net_moment_μB_per_formula_unit": 0.0, "dimensions_of_bonding": 3, "is_polar": false, "nearest_neighbours_Å": {"V–Pd": 2.66, "Ti–Pd": 2.71}, "neighbours": {"Ti": "12 Pd (2 at 2.71, 6 at 2.75 and 4 at 2.79 Å) [cuboctahedron]", "V": "10 Pd at 2.66 to 2.76 Å and 2 V at 2.88 Å [cuboctahedron]", "Pd1": "3 V (2 at 2.67 and 1 at 2.72 Å), 8 Pd at 2.71 to 2.95 Å and 1 Ti at 2.75 Å [cuboctahedron]", "Pd2": "3 V (1 at 2.66 and 2 at 2.76 Å), 1 Ti at 2.71 Å and 8 Pd at 2.74 to 2.77 Å [cuboctahedron]", "Pd3": "3 V (1 at 2.71 and 2 at 2.72 Å), 7 Pd at 2.71 to 2.78 Å and 2 Ti at 2.79 Å [cuboctahedron]", "Pd4": "1 V at 2.70 Å, 9 Pd at 2.74 to 2.84 Å and 2 Ti at 2.75 Å [cuboctahedron]"}, "shortest_distances_of_other_pairs_Å": {"Ti–V": 3.86, "Ti–Ti": 3.92}, "lowest_mixture_of_other_formulas": [{"formula": "TiPd3", "space_group": "P6_3/mmc", "share_of_atoms": 0.364, "formation_energy_eV_per_atom": -0.658, "structure_is_from": "the Materials Project"}, {"formula": "VPd3", "space_group": "I4/mmm", "share_of_atoms": 0.364, "formation_energy_eV_per_atom": -0.278, "structure_is_from": "the Materials Project"}, {"formula": "VPd2", "space_group": "Immm", "share_of_atoms": 0.273, "formation_energy_eV_per_atom": -0.314, "structure_is_from": "the Materials Project"}], "energy_above_that_mixture_meV_per_atom": 45}, "run_times": {"relaxation_and_ground_state": ["The learned potential PET-OMat, first guess at the structure, which DFT may not use (11 atoms): 13 s on 4 vCPUs (AMD EPYC).", "r²SCAN single point, 2 runs (11 atoms): 15 s (200 k-points, light settings) and 40 s (72 k-points, spin-polarised) on 4 vCPUs (Intel Xeon).", "r²SCAN single point, 20 runs (spin-polarised): from 6 s (11 atoms, 240 k-points, light settings) to 94 s (22 atoms, 320 k-points) on 16 vCPUs, summing to 11 min.", "r²SCAN relaxation, 2 runs (spin-polarised, 5 steps): 17 s (11 atoms, 240 k-points) and 78 s (22 atoms, 5×5×5 k-mesh) on 16 vCPUs.", "r²SCAN single point with band energies, 2 runs (22 atoms, 320 k-points, spin-polarised): 1.8 min (bands at 210 k-points) and 3.2 min (bands at 211 k-points) on 16 vCPUs.", "Together these used 4.6 vCPU-hours."]}}